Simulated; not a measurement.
{"formula": "AgIn3P2Te2", "space_group": "P-4m2", "property": "large polarons", "method": {"name": "r²SCAN+rVV10, by Fröhlich's model and Feynman's solution of it, from the band masses, the Born charges and the vibrations at Γ, with the response to a field in r²SCAN", "program": "dft", "known_error": "In our tests on six simple semiconductors and halides, the electrons' coupling lay within 20% of the value that follows from measurements in five (listed by Devreese, arXiv:cond-mat/0004497) and was half of it in CuCl (whose measured phonon we took from memory), and holes, edges of d or f bands and compounds of Pb, Bi or Po weren't tested."}, "notes": ["Spin–orbit coupling is left out. Where an edge is made of the levels of In or Te, other than s levels, it can change that carrier's mass severalfold, and the other values change with the mass.", "Masses are in electron masses, at the polar phonons' energy from each band edge, and α is the Fröhlich coupling. The model leaves out short-range forces, which can trap a carrier whatever its α.", "Here k is in the reciprocal vectors of the cell that is given.", "The remaining notes are on the crystal's structure and ground state.", "The ground state's two gaps alone don't show whether spin–orbit coupling has inverted the bands.", "r²SCAN+rVV10 puts Cu's and Ag's filled d levels too high, so such a compound's gap is typically 0.6 to 1.1 eV too narrow, and can close.", "With spin–orbit coupling a gap in r²SCAN+rVV10 is usually too narrow, unless the bands are inverted, so it needn't be nearer the real one than the gap without."], "caution": "Some of these results are doubtful; see the notes after them.", "structure": {"cell": {"a": 4.301, "c": 12.629}, "sites": [["Ag", "1a", 0, 0, 0], ["In", "1d", 0, 0, 0.5], ["In", "2f", 0.5, 0.5, 0.2755], ["P", "2g", 0, 0.5, 0.3877], ["Te", "2g", 0, 0.5, 0.8642]], "relaxed_in": "r²SCAN+rVV10", "starting_structure": "a calculated one, made by putting other elements into a structure from the Materials Project or the Crystallography Open Database and relaxing it with the learned potential PET-OMat"}, "values": {"electron_frohlich_coupling": 0.094, "electron_polaron_binding_meV": 2.9, "electron_polaron_mass_m_e": 0.057, "hole_frohlich_coupling": 0.284, "hole_polaron_binding_meV": 8.7, "hole_polaron_mass_m_e": 0.46, "mean_longitudinal_polar_phonon_meV": 31}, "ground_state": {"method": "r²SCAN+rVV10", "program": "dft", "energy_above_hull_meV_per_atom": 25, "magnetic_order": "none"}, "notes_on_the_results": {"notes": ["ε∞ is 10.35 and ε₀ is 12.9, and 1/ε∞ − 1/ε₀, as a mean over directions, is 0.0191. The longitudinal polar modes that screen most lie between 17 and 39 meV.", "Electrons, at Γ: the conductivity mass is 0.056, and α uses ⟨√m⟩² = 0.053. Summed over the polar modes, α is 0.09, and with a mean phonon of 31 meV the length √(ħ/2mω) is 48.4 Å. The polaron is bound by 2.9 meV, and its mass is 0.057.", "Holes, at Γ: the conductivity mass is 0.43, and α uses ⟨√m⟩² = 0.48, over 2 bands. Summed over the polar modes, α is 0.28, and with a mean phonon of 31 meV the length √(ħ/2mω) is 16.1 Å. The polaron is bound by 8.7 meV, and its mass is 0.46. With the band's anisotropy, the coupling adds to the polaron's mass, to first order, as α = 0.42 would in a round band. By direction and band, the masses run from about 0.047 to 9.8 or more, so one mass stands for them only roughly. Another valley at a point near k = (0.39, 0, 0.5), 0.07 eV further from the gap, is left out.", "Each band within 0.12 eV of an edge is calculated out to 0.4 Å⁻¹ from it, and interpolated smoothly between the calculated directions. The conductivity mass is from the carriers' mean squared speed in those bands, by Boltzmann's weights. Their kT is set to two fifths of the phonons' energy, so that a parabolic band's current would be carried at that energy.", "For the coupling and the range of masses, a band is taken as a parabola in each direction, which understates α and the polaron's mass where it flattens further out. Where it doesn't reach the phonons' energy, the parabola is fitted where it comes nearest to that, and is rough. In the coupling, a split-off band counts by its Boltzmann factor at 300 K, or is left out if it's over 0.04 eV away and flat in some direction. A polaron's mass is the conductivity mass times the factor that Feynman's whole solution gives for the ellipsoid that best fits its band.", "With so narrow a calculated gap, ε∞ and a light band's mass can be far off, and the polarons' values with them.", "Spin–orbit coupling may invert the bands, and these values, which leave it out, could then be far off."]}, "run_times": {"this_property": ["r²SCAN+rVV10 finite-difference Γ-point phonons with their ground state (8 atoms, 144 k-points): 72 s on 16 vCPUs (AMD EPYC).", "r²SCAN DFPT permittivity and Born charges with their ground state (8 atoms, 144 k-points, 1,125-point k-mesh for the density and further k-points of its own for the field's response): 57 s on 16 vCPUs (AMD EPYC).", "r²SCAN+rVV10 single point with band energies, 6 runs (8 atoms, 100 k-points): from 10 s (bands at 14 k-points) to 48 s (bands at 169 k-points) on 4 vCPUs, summing to 2.0 min.", "Together these used 42 vCPU-minutes."]}}